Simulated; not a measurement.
{"formula": "KCdSeF", "space_group": "P6_3mc", "property": "electric field gradients and quadrupole couplings", "method": {"name": "r²SCAN+rVV10", "program": "dft", "known_error": "In our tests on 74 crystals, 83 quadrupole couplings of various elements lay typically 10% from the measured ones, and within 25% four times in five, though small ones can be far off."}, "notes": ["The gradients are for atoms at rest. Vzz is the tensor's principal value of largest size. A coupling is the size of eQVzz/h, for the isotope's tabulated quadrupole moment Q (Stone, IAEA, INDC(NDS)-0833, 2021).", "The remaining notes are on the crystal's structure and ground state.", "The gap in r²SCAN+rVV10 is typically 20 to 30% too narrow, by our tests."], "values": {"sites": {"K": {"Vzz_1e21_V_per_m2": 2.08, "asymmetry": 0.0, "Vzz_axis": "along c", "isotope": "39K", "quadrupole_coupling_size_MHz": 3.03, "highest_NQR_line_MHz": 1.51}, "Cd": {"Vzz_1e21_V_per_m2": 3.71, "asymmetry": 0.0}, "Se": {"Vzz_1e21_V_per_m2": -13.4, "asymmetry": 0.0}, "F": {"Vzz_1e21_V_per_m2": 5.48, "asymmetry": 0.0}}}, "structure": {"cell": {"a": 4.313, "c": 12.262}, "sites": [["K", "2b", "1/3", "2/3", 0], ["Cd", "2a", 0, 0, 0.2382], ["Se", "2b", "1/3", "2/3", 0.3034], ["F", "2a", 0, 0, 0.06]], "relaxed_in": "r²SCAN+rVV10", "starting_structure": "a calculated one from the Alexandria database"}, "ground_state": {"method": "r²SCAN+rVV10", "program": "dft", "energy_above_hull_meV_per_atom": 39, "magnetic_order": "none"}, "run_times": {"this_property": ["r²SCAN+rVV10 single point with electric field gradients (8 atoms, 243 k-points): 16 s on 4 vCPUs (Intel Xeon)."]}}